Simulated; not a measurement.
{"formula": "WMo2Se6", "space_group": "P3m1", "property": "band gap under pressure", "method": {"name": "r²SCAN+rVV10, from cells of slightly less and more volume with the shape and atoms relaxed, at 0 K", "program": "dft", "known_error": "In our tests of r²SCAN on nine mostly stiff crystals without moments, the gap's dE/d ln V was on average 1.0 eV from the measured one and its dE/dP 7 meV per GPa, though a soft crystal's error per GPa can be many times that."}, "notes": ["Its molecules, chains or layers are only weakly bound to one another, so the modulus, and any slope per GPa, is rough.", "The slopes leave out spin–orbit coupling, which can change them."], "caution": "Some of these results are doubtful; see the notes after them.", "structure": {"cell": {"a": 3.303, "c": 20.275}, "sites": [["W", "1a", 0, 0, 0], ["Mo", "1a", 0, 0, 0.3535], ["Mo", "1b", "1/3", "2/3", 0.6765], ["Se", "1a", 0, 0, 0.5947], ["Se", "1a", 0, 0, 0.7583], ["Se", "1b", "1/3", "2/3", 0.0821], ["Se", "1b", "1/3", "2/3", 0.2718], ["Se", "1b", "1/3", "2/3", 0.4353], ["Se", "1b", "1/3", "2/3", 0.9179]], "relaxed_in": "r²SCAN+rVV10", "starting_structure": "a calculated one from the Alexandria database"}, "values": {"gap_slope_with_pressure_meV_per_GPa": null, "gap_slope_with_log_volume_eV": null, "least_direct_gap_slope_with_log_volume_eV": -1.31, "hydrostatic_bulk_modulus_GPa": 34.7}, "ground_state": {"method": "r²SCAN+rVV10", "program": "dft", "energy_above_hull_meV_per_atom": 9, "band_gap_eV": 1.08, "band_gap_with_spin_orbit_eV": 1.02, "magnetic_order": "none"}, "notes_on_the_results": {"notes": ["With 2% less and more volume (steps of 0.02 in ln V), and the shape and atoms relaxed, the pressure changes by +0.79 and −0.60 GPa, which is a bulk modulus of 34.7 GPa. Each 1% of volume changes a by 0.12% and c by 0.75%.", "The r²SCAN+rVV10 gap changes by −66 meV when squeezed and by +58 meV when stretched. Those make no single slope. The squeezed side alone gives a dE/d ln V of 3.31 eV and the stretched side 2.90, and neither counts as a result.", "The least direct gap changes by +25 meV when squeezed and by −27 meV when stretched, so its dE/d ln V is −1.31 eV and its dE/dP is 37.8 meV per GPa.", "A small strain leads to a lower energy, so the structure may be unstable, and these results are for it with its symmetry kept.", "The remaining notes are on the crystal's structure and ground state.", "At its size, the gap in r²SCAN+rVV10 is typically 20 to 40% too narrow, by our tests, and can be under half the real one."]}, "run_times": {"this_property": ["r²SCAN+rVV10 relaxation in a fixed cell, 7 runs (9 atoms, 242 k-points): from 11 s (1 step) to 20 s (4 steps) on 16 vCPUs (AMD EPYC), summing to 1.9 min.", "r²SCAN+rVV10 single point with band energies, 3 runs (9 atoms, 98 k-points, bands at 28 k-points): 19 to 26 s each on 4 vCPUs (AMD EPYC), summing to 64 s.", "Together these used 35 vCPU-minutes."]}}